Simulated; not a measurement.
{"step": "AlH2(CH3CH(CH3)O)* → AlH(CH3CH(CH3)O)* + H*", "face": "γ-TiAl(110)", "about": "Part of a network of reactions for the thermal atomic layer deposition of TiAl on itself. The slab was cut from the crystal at rev-vdW-DF2's lattice (a = 2.808, c = 4.064 Å), and is 8.4 Å thick, with its lowest 57% of atoms held and Al outermost. Its indices are those of the usual four-atom cell, whose a is √2 times that one. In rev-vdW-DF2 it had the lowest surface energy, by only 1 to 3%, of 8 endings of 5 low-index faces that aren't polar, each in its smallest cell, at chemical potentials midway between those of the film's equilibria with its two neighbouring solids. In rev-vdW-DF2's tests of this slab with Cl, CO and an adatom, a finer k-mesh than the energies' moved an energy of adsorption by up to 0.02 eV (1.3%), a wider cell (where the site was the same) by 0.02 eV (1.4%), and more held layers by 0.09 eV (6.0%), where the percentages are of those energies' mean size. The film is taken to be this form of the crystal, though it may grow in another, or be amorphous. The clean slab has no moment in rev-vdW-DF2, but r²SCAN+rVV10 has a magnetic state that is 5 meV an atom lower, which isn't used.", "method": "Plane-wave PAW DFT in our DFT code. rev-vdW-DF2 made the structures and vibrations, from starts that learned potentials proposed, and r²SCAN+rVV10, optB88-vdW and RPBE are single points on those structures. optB88-vdW is close kin to rev-vdW-DF2, so their agreement shows little, and RPBE has no dispersion, so it binds large fragments too weakly. A star marks what is adsorbed. Each fragment is alone in its cell on a clean face, where a film that grows is crowded and rough. Energies are electronic, with no zero-point energy unless they say so. The slab is Al48Ti36, with its lowest 48 atoms held, in a cell of 1.37 nm² by 27.5 Å, with a dipole correction. Its k-mesh is 2×2 shifted for structures and 3×3 for energies, which are extrapolated from a Gaussian smearing of 0.2 eV. Each energy had a search for lower electronic states. rev-vdW-DF2's also tested for a magnet, and the other methods have spin only where it found one. Wavenumbers are with the slab held still, so by the reduced mass the stretch of a bond to one of its atoms is too low, by up to about half where that atom is much the lighter. Reactants and products are each at their lowest found, and apart, from runs that aren't among those timed here. Free molecules and solids were relaxed in rev-vdW-DF2 too, in cells and meshes of their own, and each method has one cutoff for them and the slab. Atoms count as bonded within 1.22 times the sum of their covalent radii plus 0.1 Å, and hollows of different stacking aren't told apart.", "search": "The learned potential PET-MAD began 18 scans and 40 guesses with the bonds half made, and refined the lowest, which it also tried at 24 other places. Another learned potential climbed from 32 copies of the lowest tops. DFT tried 4 of the lowest paths, and a lower one may exist. Moves between sites and conformers are taken to be faster than the step. One calculator jumped between all these structures, which is the likely cause of any warning on its trajectory's energy.", "known_errors": ["Against 15 barriers of small molecules on Ru, Rh, Ir and NiAl, derived from measurements (three are those of functionals that match molecular beams, one of them RPBE), the mean absolute error was 0.41 eV (46% of the mean size) in rev-vdW-DF2, 0.50 (55%) in r²SCAN+rVV10, 0.35 (39%) in optB88-vdW and 0.16 (18%) in RPBE. On average rev-vdW-DF2 put the 7 from the gas 0.56 eV (77%) too low, the 5 splittings on the surface 0.29 eV (31%) too low and the 3 recombinations 0.28 eV (22%) too high. In rev-vdW-DF2, 29 differences between them of over 0.2 eV (0.87 on average) were 58% off, and 86% had the right sign. So rev-vdW-DF2 missed our pass mark (0.2 eV and 25%, with differences under 50% off and 85% right in sign). RPBE met it. Trends between faces are barely tested. No measured case had a halogen, a precursor or a large ligand, or was on Mo or a silicide.", "In all 26 whole reactions that were checked against tabulated enthalpies (of metal halides, carbonyls and RuO₄), all four methods put the way from the gaseous precursor to the film too far uphill, by a mean 1.6 to 1.9 eV a molecule (47% to 57% of the mean size). Their spread doesn't show this error, and how it's shared among the steps is unknown.", "A random 162 steps were searched again on PET-MAD alone, about three times as hard and from another seed. In rev-vdW-DF2 its top was over 0.1 eV lower (about 14% of a typical barrier) in 24, and that much higher in 11. Only 10 of the lower ones were converged saddles that lead to the products, and those were at most 0.5 eV lower.", "As a test of the program alone, VASP made r²SCAN+rVV10 single points on the same structures for 1099 steps of smaller fragments without spin. Its barriers differed from our DFT code's by a mean 0.004 eV (0.6% of their mean size), and by at most 0.03."], "outcome": "The top is a saddle that was converged on DFT's forces, with a negative curvature along its mode. DFT relaxations from its two sides gave the structures before and after it. Those could stop at 0.05 eV/Å, so either may be a shelf and no true minimum.", "top_above_the_reactants_eV": {"rev-vdW-DF2": 0.03, "r²SCAN+rVV10": 0.05, "optB88-vdW": 0.08, "RPBE": 0.15, "range": "0.12 eV, of values near zero (0.05 eV without RPBE)"}, "top_above_the_free_molecule_eV": {"rev-vdW-DF2": -2.34, "r²SCAN+rVV10": -2.62, "optB88-vdW": -2.31, "RPBE": -1.47, "range": "1.15 eV, 53% of their mean size (0.31 eV without RPBE)", "signs": "agree"}, "reaction_energy_eV": {"rev-vdW-DF2": -0.46, "r²SCAN+rVV10": -0.48, "optB88-vdW": -0.41, "RPBE": -0.32, "range": "0.16 eV, 38% of their mean size (0.07 eV without RPBE)", "signs": "agree"}, "rates": {"about": "By transition-state theory, at kT/h over the highest in free energy of the top and the two sides, with no tunnelling, diffusion or count of equivalent paths. Where two fragments meet, a constant is per site, and is to be multiplied by both coverages. The adsorbate's atoms vibrate harmonically on a rigid slab, with imaginary modes and those under 50 cm⁻¹ raised to that, which understates the entropy of what is loosely bound.", "°C": [200, 300, 400], "forward": {"rev-vdW-DF2_zero_point_change_to_the_top_eV": -0.05, "rev-vdW-DF2_prefactor_over_the_top_at_300_°C_per_s": "3.6e+12", "log10_rate_constant_per_s": {"rev-vdW-DF2": [12.7, 12.7, 12.7], "r²SCAN+rVV10": [12.5, 12.5, 12.5], "optB88-vdW": [12.2, 12.3, 12.3], "RPBE": [11.4, 11.7, 11.8], "range": [1.3, 1.0, 0.9], "range_without_RPBE": [0.5, 0.4, 0.4]}}, "backward": {"rev-vdW-DF2_zero_point_change_to_the_top_eV": -0.03, "rev-vdW-DF2_prefactor_over_the_top_at_300_°C_per_s": "2.6e+12", "log10_rate_constant_per_s": {"rev-vdW-DF2": [7.4, 8.3, 8.9], "r²SCAN+rVV10": [7.0, 7.9, 8.6], "optB88-vdW": [7.5, 8.4, 9.0], "RPBE": [7.6, 8.5, 9.1], "range": [0.6, 0.6, 0.5], "range_without_RPBE": [0.5, 0.5, 0.4]}}, "from_the_gas": {"about": "Of an ideal gas that is trapped at every collision, and then either leaves or takes this step, on 15 sites a nm².", "collisions_per_site_and_s_at_10_Pa": [8600.0, 7800.0, 7200.0], "log10_chance_per_collision": {"rev-vdW-DF2": [0.0, 0.0, 0.0], "r²SCAN+rVV10": [0.0, 0.0, 0.0], "optB88-vdW": [0.0, 0.0, 0.0], "RPBE": [0.0, 0.0, 0.0], "range": [0.0, 0.0, 0.0], "range_without_RPBE": [0.0, 0.0, 0.0]}}}, "in_rev-vdW-DF2": {"apart": {"AlH2(CH3CH(CH3)O)*": "Al to 4 Al and 1 Ti; O to 1 Al; H to 1 Al", "AlH(CH3CH(CH3)O)*": "Al to 4 Al and 1 Ti; O to 1 Al", "H*": "H to 1 Al and 2 Ti"}, "along_the_path": {"before": {"eV_against_the_top_on_the_structures_mesh": 0.0, "parting_Al1–H14_Å": 1.88, "bonded": "Al to 2 Al and 2 Ti; O to 1 Al; H to 1 Al and 1 Ti"}, "top": {"eV_against_the_top_on_the_structures_mesh": 0.0, "parting_Al1–H14_Å": 1.91, "bonded": "Al to 2 Al and 2 Ti; O to 1 Al; H to 1 Al and 1 Ti"}, "after": {"eV_against_the_top_on_the_structures_mesh": -0.25, "parting_Al1–H14_Å": 2.4, "bonded": "Al to 3 Al and 1 Ti; O to 1 Al; H to 1 Al and 2 Ti"}}, "at_the_top": {"bonds_to_the_slab_Å": {"Al1–Ti(s)": [2.7, 3.27], "Al1–Al(s)": [2.72, 2.73], "O12–Al(s)": [1.87], "H14–Ti(s)": [1.9], "H14–Al(s)": [1.94]}, "own_bonds_Å": {"C2–C6": 1.52, "C6–C8": 1.52, "Al1–O12": 1.85, "C6–O12": 1.46, "Al1–H13": 1.6, "Al1–H14": 1.91}, "bader_charge_e": -1.06, "bader_charges_e": {"Al1": 1.44, "C2": 0.03, "C6": 0.46, "C8": 0.02, "O12": -1.48}, "work_function_eV": {"clean": 4.29, "with_it": 3.9}, "d_band_centre_of_the_bonded_atoms_when_clean_eV": 1.13, "largest_move_of_a_slab_atom_Å": 0.33, "wavenumbers_cm-1": "33 46 61 71 112 161 209 243 249 283 375 392 425 469 479 520 654 707 820 906 912 919 1091 1128 1159 1211 1323 1337 1352 1367 1430 1434 1444 1455 1805 2902 2930 2941 3001 3008 3014 3017", "structure_Å": "Al1 0.00 0.00 1.42; C2 1.77 -1.60 4.06; H3 0.79 -1.21 4.35; H4 1.64 -2.57 3.57; H5 2.37 -1.75 4.97; C6 2.48 -0.62 3.13; H7 3.46 -1.03 2.83; C8 2.67 0.76 3.73; H9 1.69 1.20 4.00; H10 3.18 1.43 3.02; H11 3.28 0.71 4.64; O12 1.71 -0.51 1.89; H13 -0.76 0.29 2.80; H14 0.44 1.63 0.52; Ti(s) 0.04 -1.93 -1.22; Ti(s) 0.08 0.81 -1.15; Al(s) 2.31 -0.66 0.13; Al(s) -2.22 -0.60 -0.03; Al(s) 2.19 2.26 -0.05"}}, "notes": ["No barrier was sought between the gas and its adsorbed state."], "doubts": ["Some of these results are doubtful; see the notes after them."], "notes_on_the_results": {"doubts": ["On a rigid slab the saddle has no imaginary mode, so its lowest one is left out of the rates."]}, "run_times": ["a search for a fragment's poses with the learned potential PET-MAD (98 atoms): 981 s on 16 vCPUs (AMD EPYC).", "a search for a step's saddles with the learned potential PET-MAD (98 atoms): 1,482 s on 16 vCPUs (AMD EPYC).", "rev-vdW-DF2 search for a saddle and its ends in our DFT code, with the learned potential PET-MAD choosing the steps, 2 runs (98 atoms): 541 to 3,852 s each on 16 vCPUs (Intel Xeon).", "rev-vdW-DF2 relaxation of a slab in our DFT code (84 atoms): 24 s on 16 vCPUs (AMD EPYC).", "rev-vdW-DF2 single point on a slab in our DFT code, with a search for lower electronic states, 3 runs (84 to 98 atoms): 22 to 379 s each on 16 vCPUs (AMD EPYC).", "r²SCAN+rVV10 single point on a slab in our DFT code, with a search for lower electronic states, 2 runs (84 to 98 atoms): 122 to 609 s each on 16 vCPUs (AMD EPYC, Intel Xeon).", "optB88-vdW single point on a slab in our DFT code, with a search for lower electronic states, 2 runs (84 to 98 atoms): 37 to 53 s each on 16 vCPUs (AMD EPYC).", "RPBE single point on a slab in our DFT code, with a search for lower electronic states, 2 runs (84 to 98 atoms): 27 to 45 s each on 16 vCPUs (AMD EPYC).", "searches for saddles and their ends with a learned potential, and not DFT (98 atoms): 20 s on one shared H100.", "rev-vdW-DF2 force constants of an adsorbate by finite differences in our DFT code, 3 runs (98 atoms): 428 to 836 s each on 16 vCPUs (AMD EPYC, Intel Xeon)."]}